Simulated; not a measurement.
{"formula": "Ca2OsH6", "space_group": "Fm-3m", "property": "relaxed structure and formation energy", "method": {"name": "r²SCAN", "program": "dft", "known_error": "On compounds other than oxides and halides in our tests, it missed measured formation enthalpies by 0.06 eV per atom and volumes by 1.6% on average. Its competing phases and elements may have used any of our builds. Put on one zero, their energies agreed within 0.13 meV per atom in nine of ten, but about one magnetic run in fifty ended in another state."}, "notes": ["A learned potential took the relaxation's first steps, and DFT finished it. No distortion of lower symmetry was looked for, except any that an order of spins or orbitals brings, so the crystal may be unstable against one.", "The values with spin–orbit coupling rest on a further run, with no atom moved. All the others leave it out.", "The hull is built from a list of measured and predicted phases of these elements, in the same method. Most of those were relaxed by a learned potential and then loosely by DFT, which in a few left the potential's cell as it was.", "In our tests the cohesive energies of 22 transition metals missed by 0.4 eV per atom on average, and a compound carries its elements' errors in proportion.", "The formation energy leaves out zero-point energy, which matters with so much hydrogen.", "The formation energy is relative to fcc Ca, hcp Os and H₂ molecules.", "Our list of phases has no other structure of this formula, so none was compared.", "The relaxed crystal is itself among the listed phases, one from the Materials Project.", "The gap in r²SCAN is typically 20 to 30% too narrow, by our tests.", "With spin–orbit coupling a gap in r²SCAN is usually too narrow, so it needn't be nearer the real one than the gap without."], "structure": {"cell": {"a": 7.212}, "sites": [["Ca", "8c", 0.25, 0.25, 0.25], ["Os", "4a", 0, 0, 0], ["H", "24e", 0.2375, 0, 0]], "relaxed_in": "r²SCAN", "before_relaxation": {"source": "a calculated one from the Materials Project", "space_group": "Fm-3m", "cell": {"a": 7.23}, "sites": [["Ca", "8c", 0.25, 0.25, 0.25], ["Os", "4a", 0, 0, 0], ["H", "24e", 0.2372, 0, 0]]}}, "values": {"formation_energy_eV_per_atom": -0.706, "energy_above_hull_meV_per_atom": 0, "cohesive_energy_eV_per_atom": 3.63, "band_gap_eV": 3.1, "gap_is_direct": true, "least_direct_gap_eV": 3.1, "density_g_per_cm3": 4.89, "volume_Å3_per_atom": 10.42, "magnetic_order": "none", "formation_energy_with_spin_orbit_eV_per_atom": -0.701, "band_gap_with_spin_orbit_eV": 2.94, "least_direct_gap_with_spin_orbit_eV": 2.94, "dimensions_of_bonding": 3, "is_polar": false, "nearest_neighbours_Å": {"Os–H": 1.71, "Ca–H": 2.55}, "neighbours": {"Ca": "12 H at 2.55 Å [CaH₁₂ cuboctahedron]", "Os": "6 H at 1.71 Å [OsH₆ octahedron]", "H": "1 Os at 1.71 Å and 4 Ca at 2.55 Å"}, "shortest_distances_of_other_pairs_Å": {"Ca–Os": 3.12, "Ca–Ca": 3.61}, "lowest_mixture_of_other_formulas": [{"formula": "CaH2", "space_group": "Pnma", "share_of_atoms": 0.667, "formation_energy_eV_per_atom": -0.673, "structure_is_from": "the Materials Project"}, {"formula": "H2", "share_of_atoms": 0.222}, {"formula": "Os", "share_of_atoms": 0.111}], "energy_above_that_mixture_meV_per_atom": -257}, "notes_on_the_results": {"notes": ["Through its 12 H, Ca shares faces with 6 Ca and 4 Os, and corners with 12 Ca. Through its 6 H, Os shares faces with 8 Ca.", "No moments survive from a start with parallel spins.", "The band gap is direct, at X. The valence bands are as high at W, to within 0.01 eV."]}, "run_times": {"relaxation_and_ground_state": ["The learned potential PET-MAD, first guess at the structure, which DFT may not use (9 atoms): 11 s on 4 vCPUs (Intel Xeon).", "r²SCAN single point, 3 runs (9 atoms): from 3 s (432 k-points) to 5 s (4×4×4 k-mesh) on 4 vCPUs (Intel Xeon), summing to 13 s.", "r²SCAN relaxation (9 atoms, 5×5×5 k-mesh, 5 steps): 6 s on 4 vCPUs (Intel Xeon).", "r²SCAN single point with band energies, 2 runs (9 atoms, 5×5×5 k-mesh): 3 s (bands at 30 k-points) and 7 s (bands at 6 k-points) on 4 vCPUs (Intel Xeon).", "r²SCAN+SOC single point with band energies, 2 runs (9 atoms, 4×4×4 k-mesh): 6 s (bands at 7 k-points) and 9 s (with a search for the band edges over many further k-points) on 4 vCPUs (Intel Xeon).", "Together these used 3.7 vCPU-minutes."]}}